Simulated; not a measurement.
{"series": "Capture at the levels of Pd_Ga in zinc-blende GaAs", "what_changes": "the charge", "about": "These values are gathered from the members' own records, and the series may have further members that aren't given here. A pair of members is compared in the methods that have both. The methods disagree on it if two put it in opposite orders, each by more than any stated margin, and it's otherwise too close to tell if one is within that margin. Signs are counted likewise. A percentage is null where the mean size is within the margin. Agreement between methods doesn't show that they're right.", "quantities": [{"quantity": "the level above the valence band, in eV", "methods_and_checks": ["DFT, in supercells of 120 to 224 sites, with the screened hybrid HSE06, r²SCAN with 1/ε∞ of exact exchange (DD-r²SCAN), the middle-range hybrid HISS and plain r²SCAN. Each has its own band edges and its own curves, along the line between the two charges' minima. A small v is a vacancy. HSE06's levels passed their lab check, missing 55 measured ones, mostly in Si, Ge and GaN, by 0.13 eV on average (10% of the gap), while HISS's and r²SCAN's failed it. HSE06's differences within a host missed by 0.14 eV, nearly their own mean size, its only three in oxides were about 0.4 eV too shallow, and no gate oxide or silicon nitride was checked."], "members": [{"member": "(+1/0)", "note": "Its own record has further notes.", "HISS": 0.07, "r²SCAN": 0.07}, {"member": "(0/-1)", "note": "Its own record has further notes.", "HSE06": 0.54, "DD-r²SCAN": 0.58, "HISS": 0.64, "r²SCAN": 0.42}, {"member": "(-1/-2)", "note": "Its own record has further notes.", "HSE06": 1.09, "DD-r²SCAN": 1.13, "HISS": 1.23, "r²SCAN": 0.93}]}, {"quantity": "the mean of the two charges' relaxation energies, in eV", "methods_and_checks": ["DFT, in supercells of 120 to 224 sites, with the screened hybrid HSE06, r²SCAN with 1/ε∞ of exact exchange (DD-r²SCAN), the middle-range hybrid HISS and plain r²SCAN. Each has its own band edges and its own curves, along the line between the two charges' minima. A small v is a vacancy. These missed their lab check: 20 in HSE06, mostly in GaN, were too large by 0.17 eV on average (53% of their mean), as an offset and not a factor, though changes within a host were good to 28%."], "members": [{"member": "(+1/0)", "note": "Its own record has further notes."}, {"member": "(0/-1)", "note": "Its own record has further notes."}, {"member": "(-1/-2)", "note": "Its own record has further notes."}]}, {"quantity": "the classical barrier to capturing an electron, in eV, where the level is in the gap and the curves give one under 2.5", "methods_and_checks": ["DFT, in supercells of 120 to 224 sites, with the screened hybrid HSE06, r²SCAN with 1/ε∞ of exact exchange (DD-r²SCAN), the middle-range hybrid HISS and plain r²SCAN. Each has its own band edges and its own curves, along the line between the two charges' minima. A small v is a vacancy. These missed their lab check: half of 16 in HSE06 were 0.12 to 2.3 eV where the measured activation energy is under 0.09, so a high one doesn't show that the real capture is slow."], "members": [{"member": "(+1/0)", "note": "Its own record has further notes. HSE06's is over 2.5. r²SCAN's rests on an extended curve."}, {"member": "(0/-1)", "note": "Its own record has further notes. HSE06's, DD-r²SCAN's, HISS's and r²SCAN's rest on an extended curve."}, {"member": "(-1/-2)", "note": "Its own record has further notes. HSE06's, DD-r²SCAN's and HISS's rest on an extended curve.", "HSE06": 0.02, "DD-r²SCAN": 0.01, "r²SCAN": 0.02}]}, {"quantity": "the classical barrier to capturing a hole, in eV, where the level is in the gap and the curves give one under 2.5", "methods_and_checks": ["DFT, in supercells of 120 to 224 sites, with the screened hybrid HSE06, r²SCAN with 1/ε∞ of exact exchange (DD-r²SCAN), the middle-range hybrid HISS and plain r²SCAN. Each has its own band edges and its own curves, along the line between the two charges' minima. A small v is a vacancy. These missed their lab check: half of 16 in HSE06 were 0.12 to 2.3 eV where the measured activation energy is under 0.09, so a high one doesn't show that the real capture is slow."], "members": [{"member": "(+1/0)", "note": "Its own record has further notes. HSE06's, DD-r²SCAN's and r²SCAN's rest on an extended curve.", "HSE06": 0.0, "DD-r²SCAN": 0.03, "HISS": 0.0, "r²SCAN": 0.0}, {"member": "(0/-1)", "note": "Its own record has further notes. HSE06's, DD-r²SCAN's, HISS's and r²SCAN's rest on an extended curve."}, {"member": "(-1/-2)", "note": "Its own record has further notes. HSE06's, DD-r²SCAN's, HISS's and r²SCAN's rest on an extended curve."}]}]}